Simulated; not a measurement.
{"property": "adsorption energy", "adsorbate": "F2", "adsorbate_name": "fluorine", "adsorbate_formula": "F2", "surface": "bare β-Ga₂O₃(010)", "series": ["Adsorption of fluorinating gases on bare β-Ga₂O₃(010), changing the gas", "Adsorption of F2 on bare oxides, changing the oxide", "Adsorption of F2 on β-Ga₂O₃(010), changing how the surface is ended"], "definition": "The energy of the slab with one adsorbate, less those of the relaxed clean slab and the free adsorbate, so that a negative one means binding. It has no zero-point, thermal or spin–orbit term.", "method": "Plane-wave PAW DFT, with a dipole correction and Gaussian smearing of 0.01 eV, extrapolated to none. r²SCAN+rVV10 relaxed the slabs at a cutoff of 570 eV with the Γ point. rev-vdW-DF2, RPBE-D3, HSE06-D3 and ωB97M-V are self-consistent single points on those structures, at 510 eV (570 for ωB97M-V). D3 is the dftd3 library's, with zero damping for RPBE and Becke–Johnson damping for HSE06. The free adsorbate is in a box, at Γ. The DFT code's cutoffs are the middle of a smooth edge, and its single points have its search for lower electronic states. The slab's runs have no spin, and that with the adsorbate was tested for a magnetic state.", "slab": "The slab was cut from the bulk crystal, with 6 planes, of which the lowest 2 are held. Its back is bare and relaxed. Its cell has 48 Ga and 72 O, and one adsorbate on one side, which is 0.73 per nm².", "search": "The learned potential PET-MAD with D3 proposed poses from 80 starts and 24 further moves, and a second search proposed other sites for a product. DFT took a few steps in 10 trials, and went on to relax 5. The search was for the whole molecule, and didn't look for its reactions, whose products may lie much lower. Starts were put in contact, so a barrier may lie between the gas and a structure here.", "known_errors": "Against 25 measured energies of small molecules on bare MgO, TiO₂ and ZnO, r²SCAN+rVV10 passed our check. It missed them by 0.12 eV on average (20% of their mean), always binding too strongly, and changes between like cases by 0.08 eV (23%). The other methods' errors in the energies were 9% in rev-vdW-DF2, 17% in RPBE-D3, 24% in HSE06-D3 and 19% in ωB97M-V. None of those adsorbates had F, so this case counts as unchecked. In 76 adsorptions of molecules on silicon and, less often, its oxide and nitride, mostly weak ones, the mean differences from our values corrected to CCSD(T) were 8% (0.05 eV) for r²SCAN+rVV10, 10% for rev-vdW-DF2, 12% for ωB97M-V, 15% for RPBE-D3 and 17% for HSE06-D3. In 70 random cases, two searches that were at least as thorough as this one differed by over 0.05 eV in five (by up to 1.2 eV, or about 50%), and in a sixth only one of them found a minimum with the molecule whole. So a lower structure is missed in a few per cent or more. In 25 cases, 1.3 to 2 times the area moved the energy by 0.02 eV on average (1%), and 0.19 at most. In 27 cases on nine crystalline faces, a slab half as thick again moved it by 0.01 eV on average (1%) and 0.08 at most, but on rutile TiO₂(110) the thickness moved it by up to 0.3 eV (12%).", "notes": ["The energies here count from a higher, metastable form."], "adsorption_energy_eV": {"r²SCAN+rVV10": -0.24, "rev-vdW-DF2": -0.17, "RPBE-D3": -0.06, "HSE06-D3": -0.03, "ωB97M-V": -0.08}, "agreement": "The 5 functionals agree on the sign. They span 0.21 eV, or 88% of r²SCAN+rVV10's value.", "lower_product_from_another_start": {"about": "So in r²SCAN+rVV10 the whole adsorbate is at best metastable. The barrier to this wasn't calculated and may be high, and other products may lie lower.", "mesh": "This state may have a partly filled band, so it and the clean slab also had single points with a Γ-centred 3×3 mesh. Those raise its energy in r²SCAN+rVV10 by 0.18 eV (3% of the first value), and give the values here.", "binding": "It is split into 2 × F (bonded to the surface's Ga). Within the adsorbate 1 F–F bond opened.", "energy_from_the_same_zero_eV": {"r²SCAN+rVV10": -5.9, "rev-vdW-DF2": -5.5, "RPBE-D3": -5.18, "HSE06-D3": null, "ωB97M-V": null}, "why_null": {"HSE06-D3": "It was run only on the first mesh, which is too coarse for this state.", "ωB97M-V": "This state may have a partly filled band, which a hybrid with full exchange at long range doesn't suit."}, "the_same_on_the_first_mesh_which_is_too_coarse_eV": {"r²SCAN+rVV10": -6.08, "rev-vdW-DF2": -5.67, "RPBE-D3": -5.35, "HSE06-D3": -4.73, "ωB97M-V": null}}, "in_r²SCAN+rVV10": {"geometry": {"about": "A bond here is a distance within 0.4 Å of the sum of two covalent radii, or 0.3 Å with H, and a partial one within about 0.7 Å.", "binding": "Its F is near enough to the surface's Ga for a long or partial bond.", "bonds_to_the_surface": {"adsorbate F to surface Ga (which had bonds to 4 O)": {"ang": [2.36], "bond_index_ICOBI": [0.13]}}, "height_of_its_lowest_F_over_the_outermost_O_ang": 1.78, "its_most_changed_bonds_free_and_adsorbed_ang": {"F–F": [[1.397, 1.425]]}, "largest_move_in_the_slab_but_for_H_ang": {"O": 0.03}, "shortest_distance_to_its_periodic_images_ang": 11.06}, "parts_of_the_energy_eV": {"straining_the_slab": 0.01, "straining_the_adsorbate": 0.01, "joining_the_two_in_those_shapes": -0.27}, "rVV10's_term_within_the_whole_eV": -0.1, "bader_charges_e": {"net_on_the_adsorbate's_atoms": -0.06, "at_its_closest_bonds_before_and_after": {"adsorbate F": [0.0, -0.07], "surface Ga (which had bonds to 4 O)": [1.92, 1.95]}}, "dipole_of_the_free_adsorbate_debye": 0.0, "shift_of_the_vacuum_level_on_adsorption_eV": -0.04, "vibrations": {"about": "Harmonic and unscaled. The slab is fixed. Modes against the surface are rough, and those under 100 cm⁻¹ aren't listed.", "free_per_cm": [1048], "adsorbed_per_cm": [837, 182, 114], "change_of_zero_point_energy_on_adsorption_eV": 0.02}, "structure": {"about": "In Å, from the slab's nearest atom, with z along the outward normal.", "cell_ang": [[11.595, 0.0, 0.0], [-2.913, 11.854, 0.0], [0.0, 0.0, 25.0]], "adsorbate": ["F 1.45 0.50 2.96", "F 0.85 -0.50 2.15"], "nearest_atoms_of_the_slab": ["Ga 0.00 0.00 0.00", "O -0.09 -1.87 0.34", "O -0.06 1.74 0.36", "Ga 1.46 -2.70 0.01", "O 2.87 1.86 0.37", "O 3.07 -2.21 0.39", "O 1.34 -0.22 -1.33", "Ga 2.86 0.81 -1.10", "O -1.41 -0.28 -1.29", "O -2.73 -2.20 0.39"]}}, "orbital_levels_from_the_vacuum_eV": {"about": "A thin slab's edges differ from a thick crystal's, and may be those of either face. An empty level within 1.2 eV of the vacuum is left out.", "r²SCAN+rVV10": {"clean_slab_over_the_whole_zone": {"highest_filled": -6.41, "lowest_empty": -4.49}, "free_adsorbate": {"highest_filled": -9.88, "lowest_empty": -5.14}, "with_the_adsorbate_on_the_mesh": {"highest_filled": -6.35, "lowest_empty": -5.94, "shares_of_those_on_the_adsorbate": [0.0, 0.94]}}, "HSE06": {"clean_slab_over_the_whole_zone": {"highest_filled": -7.19, "lowest_empty": -4.08}, "free_adsorbate": {"highest_filled": -11.32, "lowest_empty": -4.13}, "with_the_adsorbate_on_the_mesh": {"highest_filled": -7.1, "lowest_empty": -5.05, "shares_of_those_on_the_adsorbate": [0.0, 0.94]}}}, "runs_below": "They are those on the slab with its adsorbate, and any that ran out of memory. The references' had like inputs, and are left out with their warnings. The first steps were stopped after six on purpose, which the DFT code can call a failure.", "run_times": ["search for poses with the learned potential PET-MAD-S 1.6.0 and D3 (122 atoms): 552 s on 16 vCPUs (Intel Xeon).", "r²SCAN+rVV10 first steps from several poses in the DFT code, 3 runs (122 atoms): 174 to 264 s each on 8 vCPUs (AMD EPYC).", "r²SCAN+rVV10 relaxation, 6 runs (122 atoms): 42 to 1,065 s each on 8 vCPUs (AMD EPYC, Intel Xeon).", "relaxations with a learned potential, and not DFT (122 atoms): 25 s on one shared H100.", "r²SCAN+rVV10 forces at displaced structures, for vibrations, in the DFT code, 2 runs (122 atoms): 270 to 1,592 s each on 8 vCPUs (AMD EPYC, Intel Xeon).", "r²SCAN+rVV10 single point, 5 runs (122 atoms): 367 to 1,629 s each on 8 vCPUs (AMD EPYC, Intel Xeon).", "rev-vdW-DF2 and RPBE single points, 2 runs (122 atoms): 50 to 1,409 s each on 8 vCPUs (AMD EPYC).", "HSE06 single point, 2 runs (122 atoms): 298 to 7,582 s each on 8 vCPUs (AMD EPYC).", "ωB97M-V single point (122 atoms): 1,228 s on 8 vCPUs (AMD EPYC).", "run in the DFT code that needed more memory: 1,069 s on 8 vCPUs (AMD EPYC).", "ωB97M-V single point (122 atoms): 9,635 s on 16 vCPUs (Intel Xeon).", "r²SCAN+rVV10 single point (122 atoms): 1,958 s on 32 vCPUs (Intel Xeon).", "rev-vdW-DF2 single point (122 atoms): 1,559 s on 32 vCPUs (Intel Xeon).", "RPBE single point (122 atoms): 744 s on 32 vCPUs (AMD EPYC)."]}